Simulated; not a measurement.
{"formula": "LaAuBi2", "space_group": "P4/nmm", "property": "orbital make-up of the electronic states", "method": {"name": "r²SCAN+rVV10, with Löwdin's projections of the states", "program": "our DFT code", "known_error": "In our tests on 61 crystals, our DFT code and VASP agreed within 0.05 eV on a centre and 1 point on a share nine times in ten, but another choice of orbitals often changes a share by 10 to 60% of itself, and typically moves a centre by 0.1 eV, or by 0.3 for an early metal's d and 0.7 for a metal's p."}, "notes": ["Our DFT code projects the states on free atoms' orbitals, made orthogonal by Löwdin's method, and our own script averages over energy, so counts and shares are approximate.", "A shell's centre is the mean energy of the middle 80% of its filled states, over all its element's atoms, and its marks are the means around their 10% and 90% points. Its count includes its share of the bonds, so a formally empty shell has one too.", "Energies are from the Fermi level, and states are counted down to −12 eV, or −17 for La 5d, Bi 6s and Bi 6p. A shell may have gaps between its marks, so its centre is a mean and needn't be a level. Weight in a distant band can pull a mark far out, and the centre too.", "Densities of states are of both spins, and are converged to about 5%, except beside narrow peaks and in dips. Those at the Fermi level are averaged over about 0.1 eV, so beside a steep edge they take in its tail.", "The rest of the states lies in shells that aren't named, such as most elements' outer s, or in no orbital, as between the atoms. Most metals' empty p shells aren't projected on, so their neighbours' counts and shares take in part of that weight.", "The d shell of La is wide enough to take in part of the neighbours' states, so its weight in the filled states and at the Fermi level can be too high.", "The f shell of La is empty in the free atom, so its count is mixed in from other states, and its weight in the filled states and at the Fermi level depends much on the projection.", "These states are calculated without spin–orbit coupling, which would split Au 5d and Bi 6p."], "caution": "The crystal's structure or ground state is in some doubt; see the notes after the results.", "values": {"filled_shells": {"La 5d": {"electrons_per_atom": 2.2, "centre_eV": -2.55, "lower_mark_eV": null, "upper_mark_eV": -0.5}, "La 4f": {"electrons_per_atom": 0.2, "centre_eV": -1.47, "lower_mark_eV": -5.1, "upper_mark_eV": -0.2}, "Au 5d": {"electrons_per_atom": 9.7, "centre_eV": -4.63, "lower_mark_eV": -5.5, "upper_mark_eV": -3.1}, "Bi 6s": {"electrons_per_atom": 1.7, "centre_eV": -10.96, "lower_mark_eV": -11.9, "upper_mark_eV": -6.7}, "Bi 6p": {"electrons_per_atom": 3.3, "centre_eV": -2.58, "lower_mark_eV": -5.5, "upper_mark_eV": -0.6}}, "states_at_the_fermi_level_per_eV_per_atom": 0.37, "mean_states_per_eV_per_atom_in_ranges_from_the_fermi_level": {"−1.5 to 0 eV": 0.53, "−0.3 to 0 eV": 0.36, "0 to 0.3 eV": 0.3, "0 to 1.5 eV": 0.42}, "shares_at_the_fermi_level_percent": {"Bi 6p": 58, "La 5d": 17, "La 4f": 9, "Au 5d": 4, "Bi 6s": 3, "the rest": 9}, "states_at_the_fermi_level_per_eV_per_atom_of_its_element": {"La 5d": 0.25, "La 4f": 0.13, "Au 5d": 0.061, "Bi 6s": 0.024, "Bi 6p": 0.43}}, "structure": {"origin_choice": 2, "cell": {"a": 4.671, "c": 10.134}, "sites": [["La", "2c", 0.25, 0.25, 0.2373], ["Au", "2a", 0.75, 0.25, 0], ["Bi", "2b", 0.75, 0.25, 0.5], ["Bi", "2c", 0.25, 0.25, 0.82]], "relaxed_in": "r²SCAN+rVV10", "starting_structure": "a calculated one from the Materials Project"}, "ground_state": {"method": "r²SCAN+rVV10", "program": "our DFT code", "energy_above_hull_meV_per_atom": 54, "magnetic_order": "none"}, "notes_on_the_results": {"notes": ["Part of La 5d lies far down, among the s bands, which pull its lower mark down to −8.4 eV, so that isn't given as a value.", "Within 1.5 eV of the Fermi level the density of states, per eV and atom and averaged over about 0.1 eV, is highest (0.86) at the upper end of that range. Within 1.5 eV of the Fermi level it is lowest (0.20) at +0.65 eV.", "The remaining notes are on the crystal's structure and ground state.", "Learned potentials relaxed some other structures of this formula and put them higher, and DFT didn't calculate them, so one may still be lower."]}, "run_times": {"this_property": ["Our DFT code, r²SCAN+rVV10 single point with density of states (8 atoms, 256 k-points, 1,372-point k-mesh for the density of states): 11 s on 16 vCPUs (AMD EPYC)."]}}